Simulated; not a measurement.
{"formula": "ScAl3", "space_group": "Pm-3m", "property": "relaxed structure and ground state", "method": {"name": "vdW-DF3-opt2", "program": "VASP 6.6.1", "in_general": "The crystal is relaxed with density functional theory in VASP, a plane-wave PAW code, using vdW-DF3-opt2, a nonlocal van der Waals functional, with spin. DFT starts from a learned potential's guess (PET-MAD or PET-OMat) where that lies near the starting structure, and from the starting structure too where the guess goes far. A few collinear magnetic orders are tried wherever a moment survives, and the relaxation keeps the starting symmetry unless such an order lowers it. All this is at 0 K, for perfectly ordered crystals, without zero-point energy, spin–orbit coupling or a Hubbard U. VASP gives the energies, forces and stresses, and our own optimiser moves the atoms and the cell, with the stress corrected for the finite cutoff."}, "values": {"volume_Å3_per_atom": 17.05, "density_g_per_cm3": 3.07, "formation_energy_eV_per_atom": -0.481, "band_gap_eV": 0.0, "magnetic_order": "none"}, "structure": {"cell": {"a": 4.086}, "sites": [["Sc", "1a", 0, 0, 0], ["Al", "3c", 0, 0.5, 0.5]], "relaxed_in": "vdW-DF3-opt2", "starting_structure": "a calculated one from the Materials Project", "before_relaxation": {"space_group": "Pm-3m", "cell": {"a": 4.088}, "sites": [["Sc", "1a", 0, 0, 0], ["Al", "3c", 0, 0.5, 0.5]]}}, "notes_on_the_results": {"notes": ["Relaxed ScAl₃: space group Pm-3m, 4 atoms in the primitive cell, 17.05 Å³ per atom, 3.07 g/cm³", "Neighbours: Sc has 12 Al at 2.89 Å [cuboctahedron]. Al has 4 Sc at 2.89 Å and 8 Al at 2.89 Å [cuboctahedron].", "Formation energy: −0.481 eV per atom, from hcp Sc (space group P6_3/mmc) and fcc Al (space group Fm-3m).", "Magnetism: no moments survive from a start with parallel spins.", "Band gap (vdW-DF3-opt2): none, so it is a metal. The density of states at the Fermi level, averaged over about 0.1 eV, is 0.34 per eV per atom."]}, "run_times": {"this_calculation": ["VASP, vdW-DF3-opt2 single point (4 atoms, 5×5×5 k-mesh, spin-polarised, light settings): 11 s on 16 vCPUs (AMD EPYC).", "The learned potential PET-OMat, finite-difference Hessian to precondition DFT's relaxation, 2 runs (4 atoms): 11 to 12 s each on 4 vCPUs (AMD EPYC).", "VASP, vdW-DF3-opt2 relaxation, 2 runs (4 atoms, 3 steps): 26 s (7×7×7 k-mesh) and 52 s (1,458 k-points) on 16 vCPUs.", "VASP, vdW-DF3-opt2 single point with band energies (4 atoms, 686 k-points, bands at 78 k-points): 29 s on 16 vCPUs (Intel Xeon).", "Together these used 33 vCPU-minutes."]}}